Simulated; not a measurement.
{"material": "β-Al₀.₂₅In₀.₅Ga₁.₂₅O₃/β-AlIn₀.₂₅Ga₀.₇₅O₃ on β-Ga₂O₃(010)", "family": "junctions of β-Ga₂O₃'s alloys", "design": {"substrate": "beta-Ga2O3", "face": "010", "first": "beta-Al0.25In0.5Ga1.25O3", "second": "beta-AlIn0.25Ga0.75O3"}, "junction": "β-Al₀.₂₅In₀.₅Ga₁.₂₅O₃/β-AlIn₀.₂₅Ga₀.₇₅O₃ on β-Ga₂O₃(010)", "structure": "β-gallia", "substrate": "β-Ga₂O₃", "face": "(010)", "method": {"program": "dft", "version": "0.2.0 for most permittivities and relaxations of superlattices", "settings": "PAW at 520 eV. Each layer is relaxed in r²SCAN as a strained bulk crystal. Its band edges are those of a dielectric-dependent hybrid, which is PBE0 with its share of exact exchange set once to the inverse of the layer's electronic permittivity in r²SCAN. r²SCAN adds the shifts from a finer k-mesh and from spin–orbit coupling. The potentials at the atoms of an r²SCAN superlattice line up the two layers, whose middles are held while the interfaces relax, and the barriers are the mean of its two interfaces'."}, "check_against_measurements": {"summary": "The barrier for electrons was compared with 10 measured junctions of β-(Al,Ga)₂O₃ on β-Ga₂O₃ (Bhuiyan et al., 2020, 2021 and 2023; Wakabayashi et al., 2018), each a valence offset from photoemission plus measured gaps, with up to 52% Al, which was rounded to eighths. Its mean error was 0.07 eV in a value and 0.12 eV in a change between two junctions, but nine of the ten come from one laboratory and are uncertain by 0.15 to 0.2 eV, and four are on (100), which isn't offered here since its calculated value depends by up to 0.2 eV on where the alloy's cell is cut. The barrier for holes, on which the type of alignment rests, failed its check, and the face's effect, alloys with In or more Al, other substrates and the gaps are unchecked.", "properties": {"barrier for electrons": {"bar": "met", "least_change_taken_as_resolved": "0.2 eV"}}, "failed": {"barrier for holes": "an error in a change of 0.133 eV, against a bar of 0.06 and 0.125 for predicting no change"}}, "warnings": "An alloy is one small ordered cell, the interfaces are undoped, and the atoms don't vibrate. Whether a layer could be grown, or would relax its strain, separate or take another structure, is untested.", "definitions": "The barrier for electrons is the second layer's conduction edge less the first's, and that for holes is the first's valence edge less the second's. Of the four methods, the last is the result, and the only one that the check against measurements speaks of. The substrate only sets the lattice in the plane. Strain is positive under tension, against a lattice that in an alloy is interpolated linearly between calculated ones.", "barriers_from_the_first_layer_into_the_second_eV": {"r²SCAN": {"electrons": 0.888, "holes": -0.035}, "HSE06": {"electrons": 0.864, "holes": 0.007}, "dielectric-dependent hybrid": {"electrons": 0.962, "holes": 0.189}, "that hybrid with spin–orbit coupling": {"electrons": 0.963, "holes": 0.189}}, "calculated_alignment": "straddling (type I)", "layers": [{"material": "β-Al₀.₂₅In₀.₅Ga₁.₂₅O₃", "is_an_ordered_model_of_an_alloy": true, "strains_along_the_cell_vectors_in_the_plane_percent": [-1.38, -2.45], "principal_strains_in_the_plane_percent": [-3.1, -1.11], "strain_along_the_growth_percent": 1.56, "mean_bonds_A": {"In–O": 2.13, "Al–O": 1.965, "Ga–O": 2.013, "Ga–O in tetrahedra": 1.839}, "electronic_permittivity_r2scan": 3.72, "share_of_exact_exchange": 0.269, "orbitals_of_the_edges_r2scan": {"valence": {"O 2p": 0.985, "Ga 3d": 0.011}, "conduction": {"O 2s": 0.292, "O 2p": 0.061, "In 5s": 0.196, "In 5p": 0.008, "Al 3s": 0.04, "Ga 4s": 0.389, "Ga 4p": 0.012}}, "gap_eV": {"r²SCAN": 2.587, "HSE06": 3.676, "dielectric-dependent hybrid": 4.58, "that hybrid with spin–orbit coupling": 4.582}, "structure_before_relaxing_A": {"symbols": ["O", "O", "O", "O", "O", "O", "O", "O", "O", "O", "O", "O", "In", "In", "Al", "Ga", "Ga", "Ga", "Ga", "Ga"], "cell": [[5.809, 0.0, 0.0], [-2.925066, 11.899769, 0.0], [0.0, 0.0, 3.157062]], "positions": [[0.156354, 1.963462, 0.0], [2.764431, 2.05866, 0.0], [0.04208, 5.902285, 0.0], [2.841854, 5.997484, 0.0], [0.119503, 9.841109, 0.0], [2.72758, 9.936307, 0.0], [4.304387, 0.047599, 1.578531], [1.582036, 3.891225, 1.578531], [4.190113, 3.986423, 1.578531], [-1.306179, 7.913346, 1.578531], [1.301898, 8.008545, 1.578531], [-1.420453, 11.85217, 1.578531], [2.990452, 4.045922, 0.0], [-0.106518, 7.853848, 0.0], [1.356015, 1.903963, 1.578531], [1.527919, 9.995806, 1.578531], [4.354899, 1.070979, 0.0], [-1.470965, 10.82879, 0.0], [-0.008432, 4.878905, 1.578531], [2.892366, 7.020864, 1.578531]]}, "structure_after_relaxing_A": {"symbols": ["O", "O", "O", "O", "O", "O", "O", "O", "O", "O", "O", "O", "In", "In", "Al", "Ga", "Ga", "Ga", "Ga", "Ga"], "cell": [[5.809, 0.0, 0.0], [-2.925066, 11.899769, 0.0], [0.0, 0.0, 3.165765]], "positions": [[0.203464, 1.845783, -0.0], [2.67586, 1.873616, 0.0], [0.049843, 5.74516, -0.0], [2.825002, 6.118782, 0.0], [0.179458, 10.02687, -0.0], [2.751245, 10.048528, -0.0], [4.339961, 0.11527, 1.582882], [1.483257, 3.700347, 1.582882], [4.283417, 3.840409, 1.582882], [-1.41233, 8.013077, 1.582882], [1.376556, 8.134524, 1.582882], [-1.459439, 11.873457, 1.582882], [2.944301, 4.003379, 0.0], [-0.081469, 7.884607, -0.0], [1.30467, 1.785459, 1.582882], [1.595114, 10.135021, 1.582882], [4.351385, 1.062431, 0.0], [-1.442604, 10.926703, -0.0], [0.000137, 4.782432, 1.582882], [2.871512, 7.081836, 1.582882]]}}, {"material": "β-AlIn₀.₂₅Ga₀.₇₅O₃", "is_an_ordered_model_of_an_alloy": true, "strains_along_the_cell_vectors_in_the_plane_percent": [0.73, 0.34], "principal_strains_in_the_plane_percent": [0.07, 0.84], "strain_along_the_growth_percent": -0.52, "mean_bonds_A": {"In–O": 2.131, "Al–O": 1.952, "Ga–O in tetrahedra": 1.841, "Al–O in tetrahedra": 1.796}, "electronic_permittivity_r2scan": 3.4, "share_of_exact_exchange": 0.294, "orbitals_of_the_edges_r2scan": {"valence": {"O 2p": 0.98, "Al 3p": 0.007}, "conduction": {"O 2s": 0.285, "O 2p": 0.092, "In 5s": 0.166, "Al 3s": 0.137, "Al 3p": 0.008, "Ga 4s": 0.296, "Ga 4p": 0.013}}, "gap_eV": {"r²SCAN": 3.441, "HSE06": 4.546, "dielectric-dependent hybrid": 5.732, "that hybrid with spin–orbit coupling": 5.733}, "structure_before_relaxing_A": {"symbols": ["O", "O", "O", "O", "O", "O", "O", "O", "O", "O", "O", "O", "In", "Al", "Al", "Al", "Ga", "Al", "Ga", "Ga"], "cell": [[5.809, 0.0, 0.0], [-2.925066, 11.899769, 0.0], [0.0, 0.0, 3.012804]], "positions": [[0.156354, 1.963462, 0.0], [2.764431, 2.05866, 0.0], [0.04208, 5.902285, 0.0], [2.841854, 5.997484, 0.0], [0.119503, 9.841109, 0.0], [2.72758, 9.936307, 0.0], [4.304387, 0.047599, 1.506402], [1.582036, 3.891225, 1.506402], [4.190113, 3.986423, 1.506402], [-1.306179, 7.913346, 1.506402], [1.301898, 8.008545, 1.506402], [-1.420453, 11.85217, 1.506402], [2.990452, 4.045922, 0.0], [-0.106518, 7.853848, 0.0], [1.356015, 1.903963, 1.506402], [1.527919, 9.995806, 1.506402], [4.354899, 1.070979, 0.0], [-1.470965, 10.82879, 0.0], [-0.008432, 4.878905, 1.506402], [2.892366, 7.020864, 1.506402]]}, "structure_after_relaxing_A": {"symbols": ["O", "O", "O", "O", "O", "O", "O", "O", "O", "O", "O", "O", "In", "Al", "Al", "Al", "Ga", "Al", "Ga", "Ga"], "cell": [[5.809, 0.0, 0.0], [-2.925066, 11.899769, 0.0], [0.0, 0.0, 3.005435]], "positions": [[0.178785, 1.755214, -0.0], [2.671347, 1.874483, 0.0], [0.100165, 6.05882, -0.0], [2.87577, 6.191707, -0.0], [0.088729, 9.864299, 0.0], [2.702485, 9.982857, 0.0], [4.273405, -0.05353, 1.502718], [1.440109, 3.761839, 1.502718], [4.373211, 3.946846, 1.502718], [-1.20286, 7.980113, 1.502718], [1.291338, 8.136985, 1.502718], [-1.465114, 11.731685, 1.502718], [2.954364, 4.066224, 0.0], [-0.051966, 7.949889, -0.0], [1.311528, 1.721195, 1.502718], [1.49962, 10.028781, 1.502718], [4.322254, 0.987859, 0.0], [-1.497701, 10.780213, 0.0], [0.039388, 4.991616, 1.502718], [2.934486, 7.240595, 1.502718]]}}], "superlattice": {"thicknesses_A": {"β-Al₀.₂₅In₀.₅Ga₁.₂₅O₃": 11.1, "β-AlIn₀.₂₅Ga₀.₇₅O₃": 10.5}, "atoms_held": [2, 5, 9, 12, 16, 19, 22, 25, 29, 32, 36, 39, 44, 47, 50, 53, 58, 61, 64, 67, 71, 74, 78, 81, 85, 88, 93, 96, 100, 103, 107, 110, 113, 116, 121, 124, 127, 130, 135, 138], "structure_before_relaxing_A": {"symbols": ["O", "O", "O", "O", "O", "O", "O", "O", "O", "O", "O", "O", "O", "O", "O", "O", "O", "O", "O", "O", "O", "O", "O", "O", "O", "O", "O", "O", "O", "O", "O", "O", "O", "O", "O", "O", "O", "O", "O", "O", "O", "O", "In", "In", "In", "In", "In", "In", "In", "Al", "Al", "Al", "Ga", "Ga", "Ga", "Ga", "Ga", "Ga", "Ga", "Ga", "Ga", "Ga", "Ga", "Ga", "Ga", "Ga", "Ga", "Ga", "Ga", "Ga", "O", "O", "O", "O", "O", "O", "O", "O", "O", "O", "O", "O", "O", "O", "O", "O", "O", "O", "O", "O", "O", "O", "O", "O", "O", "O", "O", "O", "O", "O", "O", "O", "O", "O", "O", "O", "O", "O", "O", "O", "O", "O", "In", "In", "In", "Al", "Al", "Al", "Al", "Al", "Al", "Al", "Al", "Al", "Al", "Al", "Ga", "Ga", "Ga", "Al", "Al", "Al", "Al", "Ga", "Ga", "Ga", "Ga", "Ga", "Ga", "Ga"], "cell": [[5.809, 0.0, 0.0], [-2.925066, 11.899769, 0.0], [0.0, 0.0, 21.5992]], "positions": [[0.203464, 1.845783, 0.0], [0.203464, 1.845783, 3.165765], [0.203464, 1.845783, 6.33153], [0.203464, 1.845783, 9.497295], [2.67586, 1.873616, 3.165765], [2.67586, 1.873616, 6.33153], [2.67586, 1.873616, 9.497295], [0.049843, 5.74516, 0.0], [0.049843, 5.74516, 3.165765], [0.049843, 5.74516, 6.33153], [0.049843, 5.74516, 9.497295], [2.825002, 6.118782, 3.165765], [2.825002, 6.118782, 6.33153], [2.825002, 6.118782, 9.497295], [0.179458, 10.02687, 0.0], [0.179458, 10.02687, 3.165765], [0.179458, 10.02687, 6.33153], [0.179458, 10.02687, 9.497295], [2.751245, 10.048528, 3.165765], [2.751245, 10.048528, 6.33153], [2.751245, 10.048528, 9.497295], [4.339961, 0.11527, 1.582882], [4.339961, 0.11527, 4.748647], [4.339961, 0.11527, 7.914412], [1.483257, 3.700347, 1.582882], [1.483257, 3.700347, 4.748647], [1.483257, 3.700347, 7.914412], [1.483257, 3.700347, 11.080177], [4.283417, 3.840409, 1.582882], [4.283417, 3.840409, 4.748647], [4.283417, 3.840409, 7.914412], [-1.41233, 8.013077, 1.582882], [-1.41233, 8.013077, 4.748647], [-1.41233, 8.013077, 7.914412], [-1.41233, 8.013077, 11.080177], [1.376556, 8.134524, 1.582882], [1.376556, 8.134524, 4.748647], [1.376556, 8.134524, 7.914412], [-1.459439, 11.873457, 1.582882], [-1.459439, 11.873457, 4.748647], [-1.459439, 11.873457, 7.914412], [-1.459439, 11.873457, 11.080177], [2.944301, 4.003379, 0.0], [2.944301, 4.003379, 3.165765], [2.944301, 4.003379, 6.33153], [2.944301, 4.003379, 9.497295], [-0.081469, 7.884607, 3.165765], [-0.081469, 7.884607, 6.33153], [-0.081469, 7.884607, 9.497295], [1.30467, 1.785459, 1.582882], [1.30467, 1.785459, 4.748647], [1.30467, 1.785459, 7.914412], [1.595114, 10.135021, 1.582882], [1.595114, 10.135021, 4.748647], [1.595114, 10.135021, 7.914412], [1.595114, 10.135021, 11.080177], [4.351385, 1.062431, 0.0], [4.351385, 1.062431, 3.165765], [4.351385, 1.062431, 6.33153], [4.351385, 1.062431, 9.497295], [-1.442604, 10.926703, 3.165765], [-1.442604, 10.926703, 6.33153], [-1.442604, 10.926703, 9.497295], [0.000137, 4.782432, 1.582882], [0.000137, 4.782432, 4.748647], [0.000137, 4.782432, 7.914412], [2.871512, 7.081836, 1.582882], [2.871512, 7.081836, 4.748647], [2.871512, 7.081836, 7.914412], [2.871512, 7.081836, 11.080177], [0.178785, 1.755214, 12.582895], [0.178785, 1.755214, 15.58833], [0.178785, 1.755214, 18.593765], [2.671347, 1.874483, 12.582895], [2.671347, 1.874483, 15.58833], [2.671347, 1.874483, 18.593765], [2.671347, 1.874483, -0.0], [0.100165, 6.05882, 12.582895], [0.100165, 6.05882, 15.58833], [0.100165, 6.05882, 18.593765], [2.87577, 6.191707, 12.582895], [2.87577, 6.191707, 15.58833], [2.87577, 6.191707, 18.593765], [2.87577, 6.191707, -0.0], [0.088729, 9.864299, 12.582895], [0.088729, 9.864299, 15.58833], [0.088729, 9.864299, 18.593765], [2.702485, 9.982857, 12.582895], [2.702485, 9.982857, 15.58833], [2.702485, 9.982857, 18.593765], [2.702485, 9.982857, -0.0], [1.348339, 11.846239, 11.080178], [1.348339, 11.846239, 14.085613], [1.348339, 11.846239, 17.091048], [1.348339, 11.846239, 20.096483], [1.440109, 3.761839, 14.085613], [1.440109, 3.761839, 17.091048], [1.440109, 3.761839, 20.096483], [4.373211, 3.946846, 11.080178], [4.373211, 3.946846, 14.085613], [4.373211, 3.946846, 17.091048], [4.373211, 3.946846, 20.096483], [-1.20286, 7.980113, 14.085613], [-1.20286, 7.980113, 17.091048], [-1.20286, 7.980113, 20.096483], [1.291338, 8.136985, 11.080178], [1.291338, 8.136985, 14.085613], [1.291338, 8.136985, 17.091048], [1.291338, 8.136985, 20.096483], [-1.465114, 11.731685, 14.085613], [-1.465114, 11.731685, 17.091048], [-1.465114, 11.731685, 20.096483], [2.954364, 4.066224, 12.582895], [2.954364, 4.066224, 15.58833], [2.954364, 4.066224, 18.593765], [-0.051966, 7.949889, 12.582895], [-0.051966, 7.949889, 15.58833], [-0.051966, 7.949889, 18.593765], [-0.051966, 7.949889, -0.0], [1.311528, 1.721195, 11.080178], [1.311528, 1.721195, 14.085613], [1.311528, 1.721195, 17.091048], [1.311528, 1.721195, 20.096483], [1.49962, 10.028781, 14.085613], [1.49962, 10.028781, 17.091048], [1.49962, 10.028781, 20.096483], [4.322254, 0.987859, 12.582895], [4.322254, 0.987859, 15.58833], [4.322254, 0.987859, 18.593765], [-1.497701, 10.780213, 12.582895], [-1.497701, 10.780213, 15.58833], [-1.497701, 10.780213, 18.593765], [-1.497701, 10.780213, -0.0], [0.039388, 4.991616, 11.080178], [0.039388, 4.991616, 14.085613], [0.039388, 4.991616, 17.091048], [0.039388, 4.991616, 20.096483], [2.934486, 7.240595, 14.085613], [2.934486, 7.240595, 17.091048], [2.934486, 7.240595, 20.096483]]}, "structure_after_relaxing_A": {"symbols": ["O", "O", "O", "O", "O", "O", "O", "O", "O", "O", "O", "O", "O", "O", "O", "O", "O", "O", "O", "O", "O", "O", "O", "O", "O", "O", "O", "O", "O", "O", "O", "O", "O", "O", "O", "O", "O", "O", "O", "O", "O", "O", "In", "In", "In", "In", "In", "In", "In", "Al", "Al", "Al", "Ga", "Ga", "Ga", "Ga", "Ga", "Ga", "Ga", "Ga", "Ga", "Ga", "Ga", "Ga", "Ga", "Ga", "Ga", "Ga", "Ga", "Ga", "O", "O", "O", "O", "O", "O", "O", "O", "O", "O", "O", "O", "O", "O", "O", "O", "O", "O", "O", "O", "O", "O", "O", "O", "O", "O", "O", "O", "O", "O", "O", "O", "O", "O", "O", "O", "O", "O", "O", "O", "O", "O", "In", "In", "In", "Al", "Al", "Al", "Al", "Al", "Al", "Al", "Al", "Al", "Al", "Al", "Ga", "Ga", "Ga", "Al", "Al", "Al", "Al", "Ga", "Ga", "Ga", "Ga", "Ga", "Ga", "Ga"], "cell": [[5.809, 0.0, 0.0], [-2.925066, 11.899769, 0.0], [0.0, 0.0, 21.5992]], "positions": [[0.190089, 1.801116, 0.049268], [0.213668, 1.804127, 3.15984], [0.203464, 1.845783, 6.33153], [0.206836, 1.807283, 9.481095], [2.679085, 1.883077, 3.135317], [2.67586, 1.873616, 6.33153], [2.673414, 1.880543, 9.504377], [0.084466, 6.017971, 0.08852], [0.092619, 5.784197, 3.202555], [0.049843, 5.74516, 6.33153], [0.093062, 5.780976, 9.442179], [2.876139, 6.183758, 3.125996], [2.825002, 6.118782, 6.33153], [2.878856, 6.183171, 9.511748], [0.071862, 9.879274, -0.023325], [0.172585, 10.017044, 3.16724], [0.179458, 10.02687, 6.33153], [0.173731, 10.008725, 9.484773], [2.758136, 10.005708, 3.150456], [2.751245, 10.048528, 6.33153], [2.757103, 9.984047, 9.496236], [4.309951, 0.063247, 1.610903], [4.339961, 0.11527, 4.748647], [4.337687, 0.098833, 7.901779], [1.465398, 3.732088, 1.596144], [1.483257, 3.700347, 4.748647], [1.481821, 3.696423, 7.910252], [1.461642, 3.72826, 11.037267], [4.328579, 3.912877, 1.613195], [4.283417, 3.840409, 4.748647], [4.281501, 3.834314, 7.913698], [-1.29857, 7.998008, 1.38406], [-1.41233, 8.013077, 4.748647], [-1.406748, 8.031859, 7.924889], [-1.309605, 8.006351, 11.254719], [1.320947, 8.125286, 1.44617], [1.376556, 8.134524, 4.748647], [1.362639, 8.131547, 7.925743], [-1.456603, 11.804955, 1.517644], [-1.459439, 11.873457, 4.748647], [-1.457915, 11.866376, 7.919741], [-1.462033, 11.801269, 11.112831], [2.962869, 4.036726, 0.052951], [2.942314, 4.041793, 3.159272], [2.944301, 4.003379, 6.33153], [2.935058, 4.043958, 9.484712], [-0.10473, 7.896905, 3.115742], [-0.081469, 7.884607, 6.33153], [-0.105655, 7.885983, 9.542367], [1.312931, 1.761933, 1.589711], [1.30467, 1.785459, 4.748647], [1.305864, 1.78152, 7.910196], [1.576974, 10.088059, 1.571099], [1.595114, 10.135021, 4.748647], [1.585205, 10.114436, 7.907936], [1.568394, 10.085361, 11.060501], [4.339724, 1.019605, 0.046551], [4.346251, 1.055682, 3.166652], [4.351385, 1.062431, 6.33153], [4.341808, 1.057231, 9.469302], [-1.451595, 10.930043, 3.15104], [-1.442604, 10.926703, 6.33153], [-1.454672, 10.908216, 9.496434], [0.026877, 4.901708, 1.576922], [0.000137, 4.782432, 4.748647], [-0.00274, 4.780643, 7.900262], [2.905847, 7.166084, 1.541681], [2.871512, 7.081836, 4.748647], [2.872051, 7.105892, 7.906302], [2.90224, 7.16664, 11.086857], [0.187964, 1.800784, 12.569422], [0.178785, 1.755214, 15.58833], [0.180163, 1.761262, 18.604516], [2.67598, 1.879528, 12.586816], [2.671347, 1.874483, 15.58833], [2.67614, 1.882434, 18.599165], [2.68029, 1.883718, 0.031388], [0.07528, 6.017752, 12.531929], [0.100165, 6.05882, 15.58833], [0.105002, 6.047762, 18.61099], [2.841814, 6.135609, 12.596231], [2.87577, 6.191707, 15.58833], [2.872542, 6.191831, 18.598416], [2.846008, 6.143654, 0.022228], [0.076338, 9.879554, 12.63778], [0.088729, 9.864299, 15.58833], [0.081482, 9.865822, 18.608193], [2.730926, 10.026981, 12.637472], [2.702485, 9.982857, 15.58833], [2.694817, 10.000957, 18.605865], [2.728758, 10.041403, -0.01859], [1.383234, 11.95965, 11.016522], [1.353569, 11.868182, 14.070886], [1.348339, 11.846239, 17.091048], [1.351057, 11.87466, 20.133288], [1.443048, 3.765011, 14.082168], [1.440109, 3.761839, 17.091048], [1.448424, 3.765419, 20.125884], [4.32936, 3.895948, 11.018421], [4.375167, 3.947663, 14.080209], [4.373211, 3.946846, 17.091048], [4.370751, 3.960453, 20.130686], [-1.204932, 7.950845, 14.111808], [-1.20286, 7.980113, 17.091048], [-1.198717, 7.937609, 20.091603], [1.316056, 8.116013, 11.193083], [1.290544, 8.13005, 14.091691], [1.291338, 8.136985, 17.091048], [1.296391, 8.133686, 20.114491], [-1.459273, 11.755729, 14.101591], [-1.465114, 11.731685, 17.091048], [-1.459412, 11.763797, 20.105195], [2.961089, 4.03208, 12.568991], [2.954364, 4.066224, 15.58833], [2.960247, 4.065281, 18.609205], [-0.056353, 7.952174, 12.636221], [-0.051966, 7.949889, 15.58833], [-0.054036, 7.944506, 18.593824], [-0.057189, 7.954914, -0.01781], [1.312365, 1.757214, 11.038113], [1.313737, 1.73395, 14.084906], [1.311528, 1.721195, 17.091048], [1.311483, 1.742691, 20.120793], [1.49333, 10.046172, 14.091814], [1.49962, 10.028781, 17.091048], [1.491117, 10.048108, 20.112764], [4.338097, 1.024001, 12.569926], [4.322254, 0.987859, 15.58833], [4.324042, 0.987113, 18.606274], [-1.477093, 10.816086, 12.596825], [-1.497701, 10.780213, 15.58833], [-1.502205, 10.797201, 18.607317], [-1.476621, 10.827356, 0.020193], [0.022226, 4.889406, 11.05645], [0.041672, 4.992931, 14.076326], [0.039388, 4.991616, 17.091048], [0.044809, 4.996979, 20.134826], [2.929615, 7.222701, 14.07852], [2.934486, 7.240595, 17.091048], [2.931145, 7.214753, 20.121707]]}}, "run_times": ["r²SCAN relaxation of a strained layer in the DFT code (20 atoms): 35 s on 16 vCPUs (AMD EPYC).", "r²SCAN bands and permittivity of a strained layer in the DFT code (20 atoms): 620 s on 16 vCPUs (Intel Xeon).", "r²SCAN, HSE06, dielectric-dependent hybrid and spin–orbit levels of a strained layer in the DFT code (20 atoms): 257 s on 16 vCPUs (Intel Xeon).", "r²SCAN relaxation of a strained layer in the DFT code (20 atoms): 32 s on 16 vCPUs (AMD EPYC).", "r²SCAN bands and permittivity of a strained layer in the DFT code (20 atoms): 92 s on 16 vCPUs (AMD EPYC).", "r²SCAN, HSE06, dielectric-dependent hybrid and spin–orbit levels of a strained layer in the DFT code (20 atoms): 115 s on 16 vCPUs (Intel Xeon).", "r²SCAN relaxation of the superlattice (140 atoms): 141 s on 16 vCPUs (AMD EPYC)."]}